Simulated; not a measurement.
{"formula": "Mn2IrSi", "space_group": "I-4m2", "property": "altermagnetism and spin splitting", "method": {"name": "r²SCAN", "program": "dft", "known_error": "Its classing of a given order agreed with a second analysis for all 137 antiferromagnets in our tests, so it is as sure as the calculated order and structure."}, "notes": ["These values belong to the calculated collinear order, which may well not be the real one, and another order would have others.", "In the calculated order, spins are opposed in 3/4 of the Mn1–Mn2 pairs at 2.62 Å. An element's sites are numbered as they come in the structure. The real crystal's pattern can be another.", "The values leave out spin–orbit coupling.", "The remaining notes are on the crystal's structure and ground state.", "r²SCAN can give a metal moments that are too large, or that the real one lacks, and can choose the wrong order.", "r²SCAN's large moments on Mn made several metals' volumes over 5% too large in our tests."], "caution": "The crystal's structure or ground state is in some doubt; see the notes after the results.", "values": {"is_altermagnet": false, "largest_spin_moment_within_a_sphere_μB": 3.48}, "structure": {"cell": {"a": 3.867, "c": 7.065}, "sites": [["Mn", "2a", 0, 0, 0], ["Mn", "2c", 0, 0.5, 0.25], ["Ir", "2b", 0, 0, 0.5], ["Si", "2d", 0, 0.5, 0.75]], "relaxed_in": "r²SCAN", "starting_structure": "a calculated one from the Alexandria database"}, "ground_state": {"method": "r²SCAN", "program": "dft", "energy_above_hull_meV_per_atom": 100, "magnetic_order": "antiferromagnetic", "kind_of_order_is_decided_in_this_method": false}, "notes_on_the_results": {"notes": ["It isn't an altermagnet, since a translation takes one spin's atoms to the other's, which makes the two spins' bands the same at every k-point. None of the orders that were searched is one.", "The remaining notes are on the crystal's structure and ground state.", "The magnetic order is undecided, since the lowest states are too close to rank with confidence.", "In its magnetic order, a distortion strains the crystal by up to 1.9% and shifts atoms by up to 0.05 Å, which is averaged out in the structure that is given."]}}